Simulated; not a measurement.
{"property": "core-level binding energies and their shifts (XPS)", "surface": "bare monoclinic HfO₂(-111)", "species": "What this step leaves on the surface.", "step": "Dissociative adsorption, on bare monoclinic HfO₂(-111): CCTBA dissociates at its Co–C bond", "equation": "CCTBA → CO* + C₁₁H₁₀Co₂O₅*", "notation": "A star marks what is bound to the surface.", "molecules": ["CCTBA, dicobalt hexacarbonyl tert-butylacetylene"], "structure_from": "r²SCAN+rVV10 in our DFT code relaxed it, after a search with a learned potential. In that functional the step's energy is -1.22 eV, where a negative one is downhill. That doesn't show that the step occurs, and the product may have lower forms.", "series": ["Core levels after a step on several surfaces: CCTBA dissociates at its Co–C bond, changing the surface"], "slab": "The slab was cut from the bulk crystal, with 3 trilayers, of which the lowest is held. Its back is bare and relaxed. Here its cell has 78 O, 36 Hf, 12 C, 2 Co and 10 H in all, on 1.31 nm², which makes 0.76 of the added species per nm².", "definition": "A binding energy is the energy that takes one electron out of that atom's core shell, with the other electrons relaxed and the nuclei held, as in the main line of an X-ray photoelectron spectrum (XPS). It counts from the clean face's vacuum level, with the substrate's own lines held where they are on the clean face, as spectra are aligned in practice. A measured spectrum counts from the sample's Fermi level, and so lies several eV lower, so it's the distances between the lines here, the substrate's included, that compare with one. A shift is this line less the other, so that a positive one is a higher binding energy. Its initial-state part is the change in the depth of the shell's Kohn–Sham level without a hole, and its final-state part is the rest, which is negative where the hole is better screened. Satellites, multiplets and vibrations are left out.", "method": "Plane-wave PAW DFT in VASP 6.6.1, in r²SCAN, HSE06 and PBEsol, all on that one structure, with a cutoff of 450 eV, real-space projectors, Gaussian smearing of 0.05 eV, the Γ point, and the Coulomb kernel cut off across the vacuum. The PAW files are O, Hf_sv_GW, C, Co and H. Each energy is the difference of two self-consistent total energies, with and without the hole (ΔSCF). The hole is spherical and has no spin, and the rest of the core is frozen. The runs have no spin. The electron leaves the slab. Our own classical correction turns the thin slab, with a hole in every cell, into a thick solid with one hole. It treats the hole as a charge in a layered dielectric (after Komsa and Pasquarello, Phys. Rev. Lett. 110, 095505, 2013), whose permittivity is the slab's own answer to a field in r²SCAN. With a hole the bands' fillings are held, with few or no empty bands, so VASP's warnings of too few bands and of their order are expected. The energy is minimised until a step gains under 3 meV, or for at most 16 steps (twice, if those still gain over 30), in PBEsol from the ground state's orbitals, and then in each other functional from the last one's. That aims at the state which grows out of the ground state, though where the hole pulls an empty level down, electrons can drift into it. Charges are Bader's, from critic2, and count the hole's own. They're only a rough guide to a shift, since a hole makes its atom's basin swell, and the border between two atoms of one element moves easily. So a species' gain of Bader electrons overstates what the hole draws from the slab, most of all where its atom is bonded to the surface. A bond here is a distance within about 0.4 Å of the sum of two covalent radii.", "scale": "The calculation gives only differences, so each functional is made to match one measured line of each element, which no shift depends on: Co 2p3/2 at 778.06 eV from the Fermi level in CoTe₂ (as given by Shelke et al., 2025), with HSE06 made to match r²SCAN on CoCp(CO)2 gas instead; O 1s at 539.9 eV in H2O gas (as given by Ozaki et al., 2016); C 1s at 290.84 eV in CH4 gas (as given by Wang and Chong, 2025); Hf 4f7/2 at 14.2 eV from the Fermi level in hafnium (as given by the X-Ray Data Booklet), with HSE06 made to match r²SCAN on HfCl4 gas instead. ", "known_errors": "Our lab check was on OH, water and small molecules on oxides, half of them on TiO₂. r²SCAN missed 14 measured shifts between two lines of one element in one sample by 0.30 eV on average, or 11% of their mean size (HSE06 by 0.31 eV and PBEsol by 0.29 eV), and by 1.1 at most, and had the right sign in 14 of the 14 of 0.2 eV or more. It missed 4 distances between lines of unlike elements by 0.34 eV on average, or 0.16% (HSE06 by 0.26 eV and PBEsol by 0.53 eV), and by 0.5 at most. That met our own marks. It had no case like this one, with such a species on this sort of substrate, so these values' errors may be larger. A transition metal's own line in a compound is less sure: r²SCAN missed 6 measured shifts of Ti, Cr, Fe and Co between gases by 0.45 eV on average, or 18% (HSE06 by 0.30 eV). The scale of Co and Hf is set in a metallic crystal, and carries over to other materials less well. On such scales r²SCAN's binding energies of gases were off from measurements by -0.1 to +0.1 eV for Sn, -1.2 to -0.3 eV for Ti, -1.1 to -0.3 eV for Cr, +0.3 to +0.4 eV for Fe and +0.2 to +0.9 eV for Co (at most 0.3%), and no other element was tested. A distance between such a line and another element's has that error too, and shifts between like compounds should be surer. On the molecules by which we chose the PAW files, r²SCAN's shifts differed on average from those of all-electron PySCF, whose whole core relaxes, by 0.04 eV for Co (5%; 2 molecules; 0.17 eV in the final-state part alone), 0.03 eV for O (2%; 8 molecules; 0.05 eV in the final-state part alone), 0.05 eV for C (1%; 10 molecules; 0.03 eV in the final-state part alone) and 0.04 eV for Hf (2%; 3 molecules; 0.25 eV in the final-state part alone). In tests on a few insulators and semiconductors, a line moved by 0.03 eV on average and 0.16 at most with the holes twice as far apart, at the same coverage (21 holes, in PBEsol); by 0.03 eV on average and 0.10 at most with a thicker slab (9 holes, in PBEsol); by 0.01 eV on average and 0.08 at most with a finer k-mesh (15 holes, in PBEsol); by 0.03 eV on average and 0.13 at most with a cutoff of 600 eV and exact projectors (9 holes, in r²SCAN). Between our thin slabs of one compound, the distance of the substrate's own lines from each other varies by up to about 0.4 eV (0.7 in SrTiO₃). No shift of a surface species from a free molecule was checked against measurements, and such a one also has the error of the face's vacuum level. The lines are for this coverage, and include the field of the species in the other cells. In three PBEsol tests outside metals, a quarter of the coverage moved a line by 0.14 to 0.37 eV, or 14 to 27% of the species' change to the vacuum level. A line also depends on its structure: bonds 0.02 Å shorter moved one molecule's Hf 4f by 0.22 eV.", "not_calculated": "The lines of 4 further sorts of atom in or beside the species.", "substrate": {"about": "Its own lines are of a hole on one atom near the clean slab's middle, which is only 4 Å under its outermost atoms, moved by their initial-state shifts to the mean of that element's atoms there.", "binding_energy_eV": {"Hf 4f7/2": {"r²SCAN": 21.57, "HSE06": 21.54, "PBEsol": 21.24}, "O 1s": {"r²SCAN": 535.48, "HSE06": 535.48, "PBEsol": 535.65}}, "standard_deviation_of_those_atoms'_levels_in_r²SCAN_eV": {"Hf": 0.1, "O": 0.33}, "electronic_permittivity_in_the_slab's_middle_in_r²SCAN": 4.5, "change_of_the_vacuum_level_from_the_clean_face's_in_r²SCAN_eV": -0.46}, "lines": [{"line": "Co 2p3/2", "atom": "Co1", "which_is": "Co in C11H10Co2O5, bonded to 4 C and Co, and to O of the surface", "atoms_like_it_with_itself": 1, "bond_lengths_ang": {"C": [1.71, 1.78, 1.91, 1.94], "Co": [2.45], "surface O": [2.01]}, "height_over_the_clean_face's_outermost_heavy_atom_ang": 1.8, "binding_energy_eV": {"r²SCAN": 785.96, "HSE06": 785.87, "PBEsol": 785.91}, "shifts": [{"from": "free CCTBA's Co bonded to 5 C and Co", "eV": {"r²SCAN": -0.9, "HSE06": -0.79, "PBEsol": -0.95}, "initial-state_part_in_r²SCAN_eV": 0.08, "final-state_part_in_r²SCAN_eV": -0.98}], "in_r²SCAN": {"bader_charge_without_and_with_the_hole_e": [0.67, 0.5], "species'_gain_of_bader_electrons_with_the_hole": 0.2, "correction_for_the_hole's_images_already_included_eV": 2.8}}, {"line": "O 1s", "atom": "O2", "which_is": "O in C11H10Co2O5, bonded to C, and to Hf of the surface", "atoms_like_it_with_itself": 2, "bond_lengths_ang": {"C": [1.16], "surface Hf": [2.39]}, "height_over_the_clean_face's_outermost_heavy_atom_ang": 1.0, "doubt": "Its energy was slow to settle, probably as electrons drifted into a level that the hole pulls down. So every functional's value may include some or all of that transfer, and a measured line may be split, or lie higher. ", "binding_energy_eV": {"r²SCAN": 538.99, "HSE06": 538.88, "PBEsol": 539.01}, "shifts": [{"from": "the substrate's own line", "eV": {"r²SCAN": 3.51, "HSE06": 3.39, "PBEsol": 3.35}, "initial-state_part_in_r²SCAN_eV": 2.98, "final-state_part_in_r²SCAN_eV": 0.53}, {"from": "free CCTBA's O bonded to C", "eV": {"r²SCAN": -0.53, "HSE06": -0.63, "PBEsol": -0.54}, "initial-state_part_in_r²SCAN_eV": 0.66, "final-state_part_in_r²SCAN_eV": -1.19}], "in_r²SCAN": {"bader_charge_without_and_with_the_hole_e": [-1.24, -0.76], "species'_gain_of_bader_electrons_with_the_hole": 0.14, "range_of_the_like_atoms'_initial-state_shifts_from_this_one_eV": [0.0, 0.1], "correction_for_the_hole's_images_already_included_eV": 2.76}}, {"line": "C 1s", "atom": "C3", "which_is": "C in CO, bonded to O, and to Hf of the surface", "atoms_like_it_with_itself": 1, "bond_lengths_ang": {"O": [1.12], "surface Hf": [2.51]}, "height_over_the_clean_face's_outermost_heavy_atom_ang": 1.2, "binding_energy_eV": {"r²SCAN": null, "HSE06": null, "PBEsol": null}}, {"line": "Co 2p3/2", "atom": "Co4", "which_is": "Co in C11H10Co2O5, bonded to 5 C and Co", "atoms_like_it_with_itself": 1, "bond_lengths_ang": {"C": [1.73, 1.76, 1.78, 1.95, 1.99], "Co": [2.45]}, "height_over_the_clean_face's_outermost_heavy_atom_ang": 3.3, "binding_energy_eV": {"r²SCAN": 786.18, "HSE06": 785.93, "PBEsol": 786.16}, "shifts": [{"from": "free CCTBA's Co bonded to 5 C and Co", "eV": {"r²SCAN": -0.68, "HSE06": -0.73, "PBEsol": -0.7}, "initial-state_part_in_r²SCAN_eV": 0.3, "final-state_part_in_r²SCAN_eV": -0.98}], "in_r²SCAN": {"bader_charge_without_and_with_the_hole_e": [0.53, 0.37], "species'_gain_of_bader_electrons_with_the_hole": 0.18, "correction_for_the_hole's_images_already_included_eV": 2.83}}, {"line": "C 1s", "atom": "C5", "which_is": "C in C11H10Co2O5, bonded to O and Co, and to Hf of the surface", "atoms_like_it_with_itself": 1, "bond_lengths_ang": {"O": [1.15], "Co": [1.78], "surface Hf": [2.82]}, "height_over_the_clean_face's_outermost_heavy_atom_ang": 1.7, "doubt": "Its energy was slow to settle, probably as electrons drifted into a level that the hole pulls down. So every functional's value may include some or all of that transfer, and a measured line may be split, or lie higher. ", "binding_energy_eV": {"r²SCAN": 292.32, "HSE06": 292.76, "PBEsol": 292.33}, "shifts": [{"from": "free CCTBA's C bonded to O and Co (the mean of 6 such atoms, at 293.23 eV in r²SCAN, which lie from 293.15 to 293.38)", "eV": {"r²SCAN": -0.91, "HSE06": -0.83, "PBEsol": -0.92}, "initial-state_part_in_r²SCAN_eV": 0.29, "final-state_part_in_r²SCAN_eV": -1.2}], "in_r²SCAN": {"bader_charge_without_and_with_the_hole_e": [0.87, 0.31], "species'_gain_of_bader_electrons_with_the_hole": 0.21, "correction_for_the_hole's_images_already_included_eV": 2.76}}, {"line": "O 1s", "atom": "O6", "which_is": "O in C11H10Co2O5, bonded to C", "atoms_like_it_with_itself": 3, "bond_lengths_ang": {"C": [1.14]}, "height_over_the_clean_face's_outermost_heavy_atom_ang": 3.8, "doubt": "Its energy was slow to settle, probably as electrons drifted into a level that the hole pulls down. So every functional's value may include some or all of that transfer, and a measured line may be split, or lie higher. ", "binding_energy_eV": {"r²SCAN": 538.91, "HSE06": 538.88, "PBEsol": 538.92}, "shifts": [{"from": "the substrate's own line", "eV": {"r²SCAN": 3.43, "HSE06": 3.39, "PBEsol": 3.27}, "initial-state_part_in_r²SCAN_eV": 2.57, "final-state_part_in_r²SCAN_eV": 0.86}, {"from": "free CCTBA's O bonded to C", "eV": {"r²SCAN": -0.61, "HSE06": -0.63, "PBEsol": -0.62}, "initial-state_part_in_r²SCAN_eV": 0.26, "final-state_part_in_r²SCAN_eV": -0.87}], "in_r²SCAN": {"bader_charge_without_and_with_the_hole_e": [-1.15, -0.69], "species'_gain_of_bader_electrons_with_the_hole": 0.16, "range_of_the_like_atoms'_initial-state_shifts_from_this_one_eV": [-0.04, 0.09], "correction_for_the_hole's_images_already_included_eV": 2.89}}, {"line": "C 1s", "atom": "C7", "which_is": "C in C11H10Co2O5, bonded to O and Co", "atoms_like_it_with_itself": 4, "bond_lengths_ang": {"O": [1.14], "Co": [1.76]}, "height_over_the_clean_face's_outermost_heavy_atom_ang": 4.6, "doubt": "Its energy was slow to settle, probably as electrons drifted into a level that the hole pulls down. So every functional's value may include some or all of that transfer, and a measured line may be split, or lie higher. ", "binding_energy_eV": {"r²SCAN": 292.6, "HSE06": 292.95, "PBEsol": 292.6}, "shifts": [{"from": "free CCTBA's C bonded to O and Co (the mean of 6 such atoms, at 293.23 eV in r²SCAN, which lie from 293.15 to 293.38)", "eV": {"r²SCAN": -0.63, "HSE06": -0.64, "PBEsol": -0.64}, "initial-state_part_in_r²SCAN_eV": 0.38, "final-state_part_in_r²SCAN_eV": -1.01}], "in_r²SCAN": {"bader_charge_without_and_with_the_hole_e": [1.0, 0.45], "species'_gain_of_bader_electrons_with_the_hole": 0.18, "range_of_the_like_atoms'_initial-state_shifts_from_this_one_eV": [-0.14, 0.44], "correction_for_the_hole's_images_already_included_eV": 2.9}}, {"line": "C 1s", "atom": "C8", "which_is": "C in C11H10Co2O5, bonded to 2 C and 2 Co", "atoms_like_it_with_itself": 1, "bond_lengths_ang": {"C": [1.34, 1.5], "Co": [1.94, 1.99]}, "height_over_the_clean_face's_outermost_heavy_atom_ang": 3.2, "binding_energy_eV": {"r²SCAN": 289.67, "HSE06": 289.65, "PBEsol": 289.87}, "shifts": [{"from": "free CCTBA's C bonded to 2 C and 2 Co", "eV": {"r²SCAN": -0.66, "HSE06": -0.63, "PBEsol": -0.69}, "initial-state_part_in_r²SCAN_eV": 0.31, "final-state_part_in_r²SCAN_eV": -0.97}], "in_r²SCAN": {"bader_charge_without_and_with_the_hole_e": [-0.2, -1.17], "species'_gain_of_bader_electrons_with_the_hole": 0.18, "correction_for_the_hole's_images_already_included_eV": 2.83}}, {"line": "Hf 4f7/2", "atom": "Hf9", "which_is": "surface Hf bonded to 6 O, and to O of the species", "atoms_like_it_with_itself": 2, "bond_lengths_ang": {"O": [2.07, 2.1, 2.11, 2.13, 2.13, 2.13], "species O": [2.39]}, "height_over_the_clean_face's_outermost_heavy_atom_ang": -1.4, "binding_energy_eV": {"r²SCAN": 21.7, "HSE06": 21.7, "PBEsol": 21.37}, "shifts": [{"from": "the substrate's own line", "eV": {"r²SCAN": 0.13, "HSE06": 0.16, "PBEsol": 0.13}, "initial-state_part_in_r²SCAN_eV": 0.11, "final-state_part_in_r²SCAN_eV": 0.02}], "in_r²SCAN": {"bader_charge_without_and_with_the_hole_e": [2.65, 2.79], "range_of_the_like_atoms'_initial-state_shifts_from_this_one_eV": [0.0, 0.08], "correction_for_the_hole's_images_already_included_eV": 2.46}}, {"line": "O 1s", "atom": "O10", "which_is": "surface O bonded to 2 Hf, and to Co of the species", "atoms_like_it_with_itself": 1, "bond_lengths_ang": {"Hf": [2.05, 2.06], "species Co": [2.01]}, "height_over_the_clean_face's_outermost_heavy_atom_ang": 0.0, "binding_energy_eV": {"r²SCAN": 534.8, "HSE06": 534.72, "PBEsol": 535.01}, "shifts": [{"from": "the substrate's own line", "eV": {"r²SCAN": -0.68, "HSE06": -0.77, "PBEsol": -0.65}, "initial-state_part_in_r²SCAN_eV": -0.46, "final-state_part_in_r²SCAN_eV": -0.22}], "in_r²SCAN": {"bader_charge_without_and_with_the_hole_e": [-1.23, -0.77], "correction_for_the_hole's_images_already_included_eV": 2.58}}, {"line": "Hf 4f7/2", "atom": "Hf11", "which_is": "surface Hf bonded to 6 O, and to C of the species", "atoms_like_it_with_itself": 2, "bond_lengths_ang": {"O": [2.01, 2.06, 2.06, 2.18, 2.24, 2.27], "species C": [2.82]}, "height_over_the_clean_face's_outermost_heavy_atom_ang": -0.9, "doubt": "Its energy was slow to settle, probably as electrons drifted into a level that the hole pulls down. So every functional's value may include some or all of that transfer, and a measured line may be split, or lie higher. ", "binding_energy_eV": {"r²SCAN": 21.42, "HSE06": 21.42, "PBEsol": 21.09}, "shifts": [{"from": "the substrate's own line", "eV": {"r²SCAN": -0.14, "HSE06": -0.12, "PBEsol": -0.15}, "initial-state_part_in_r²SCAN_eV": -0.07, "final-state_part_in_r²SCAN_eV": -0.07}], "in_r²SCAN": {"bader_charge_without_and_with_the_hole_e": [2.61, 2.71], "range_of_the_like_atoms'_initial-state_shifts_from_this_one_eV": [0.0, 0.15], "correction_for_the_hole's_images_already_included_eV": 2.52}}], "agreement_of_the_functionals": {"shifts_whose_sign_they_agree_on": 12, "shifts_whose_sign_they_disagree_on": 0, "their_mean_span": "0.08 eV, or 8% of the shifts' mean size"}, "clean_face's_top_atoms'_binding_energies_in_r²SCAN_eV": ["O bonded to 2 Hf, 0.0 Å deep: 534.35", "Hf bonded to 6 O, 1.4 Å deep: 21.67", "O bonded to 3 Hf, 0.5 Å deep: 535.17", "Hf bonded to 7 O, 1.4 Å deep: 21.33", "O bonded to 4 Hf, 2.2 Å deep: 535.37", "O bonded to 3 Hf, 1.0 Å deep: 535.04", "O bonded to 3 Hf, 2.5 Å deep: 535.28"], "structure": {"about": "In Å, with z along the outward normal. The atoms with lines are numbered, and the rest of the species and the slab's nearest atoms follow.", "cell_ang": [[11.87, 0.0, 0.0], [-4.945, 11.033, 0.0], [0.0, 0.0, 25.0]], "atoms": ["Co1 0.00 0.00 0.00", "O2 2.35 2.89 -0.86", "C3 5.74 1.27 -0.61", "Co4 1.03 1.70 1.42", "C5 -1.64 0.68 -0.12", "O6 -1.27 3.44 1.93", "C7 2.09 2.11 2.77", "C8 1.35 -0.26 1.37", "Hf9 2.55 3.19 -3.23", "O10 0.91 0.15 -1.79", "Hf11 -0.69 1.02 -2.75", "C 2.35 -2.47 0.84", "C 2.55 -1.14 1.60", "C 2.67 -1.43 3.10", "C 3.81 -0.47 1.09", "C 0.15 0.03 1.91", "O 6.13 1.70 0.35", "O -2.74 0.95 0.09", "C -0.48 -1.62 -0.25", "O -0.84 -2.71 -0.44", "C -0.37 2.76 1.73", "O 2.80 2.40 3.62", "C 1.85 2.38 0.06", "H 3.22 -3.11 1.00", "H 2.25 -2.28 -0.23", "H 1.46 -3.00 1.19", "H 1.78 -1.95 3.47", "H 3.54 -2.06 3.29", "H 2.79 -0.50 3.67", "H 3.70 -0.22 0.03", "H 4.02 0.44 1.65", "H 4.67 -1.14 1.19", "H -0.51 -0.24 2.71", "O 0.28 0.16 -4.29", "Hf 1.98 -0.74 -3.30", "O 0.57 2.63 -2.95", "O 3.73 4.75 -3.98", "O 2.97 1.18 -3.74", "O 2.16 3.10 -5.32", "O 1.41 4.96 -2.93", "O 4.51 2.80 -2.49", "O -2.47 1.09 -3.99", "O -1.80 2.90 -2.29", "O -1.85 -0.91 -2.47", "O 3.81 -0.83 -2.28", "Hf 5.02 0.74 -2.96", "Hf -1.27 -2.96 -2.97", "O 0.77 -2.37 -2.93", "O 7.05 1.30 -3.08", "O -2.46 -4.51 -2.30", "O 0.21 -7.26 -1.85", "O -0.01 -4.70 -2.78", "O 6.26 -1.02 -2.76", "Hf 3.32 1.27 -5.85", "Hf 3.47 4.72 -6.11", "Hf -0.60 4.41 -3.03", "Hf 2.61 6.63 -3.27"]}, "run_times": ["the ground state of a slab in VASP, in PBEsol and then r²SCAN and then HSE06, with its answer to a field (138 atoms): 3,665 s on 16 vCPUs (Intel Xeon).", "a core hole of a slab in VASP, in PBEsol and then r²SCAN and then HSE06, 11 runs (138 atoms): 2,029 to 8,227 s each on 16 vCPUs (AMD EPYC, Intel Xeon)."]}